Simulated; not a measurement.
{"formula": "SrPt(PO4)2", "space_group": "C2/m", "property": "band gap", "method": {"name": "HSE06, without phonons or spin–orbit coupling, but for the values that name the coupling", "program": "dft", "known_error": "We have no test on such crystals, and in our tests on nine compounds of Pd, Pt or Ir without moments, none an oxide, fluoride or chloride, HSE06 missed the measured gap by 0.3 eV on average, either way."}, "notes": ["If this gap lies between the filled and the empty d levels of Pt, excitations within that shell can absorb light far below it.", "HSE06's band edges were sought on its k-mesh, at points where the ground state's bands lie at or near their edges, and where its own levels pointed to a narrower gap. So a place that symmetry doesn't fix is usually taken from those bands, and is only rough.", "The change that spin–orbit coupling makes to the gap is from HSE06 made self-consistent with it.", "Coordinates of k are in the reciprocal axes of the conventional cell."], "values": {"band_gap_eV": 3.43, "gap_type": "indirect", "valence_top_at": "zone-boundary point k = (1, 0, 0)", "conduction_bottom_at": "zone-boundary point k = (0.5, 0.5, 0)", "least_direct_gap_eV": 3.78, "least_direct_gap_at": "near k = (0.26, 0.49, −0.43)", "band_gap_with_spin_orbit_eV": 3.53, "least_direct_gap_with_spin_orbit_eV": 3.79}, "structure": {"cell": {"a": 7.9, "b": 5.192, "c": 7.467, "beta": 93.97}, "sites": [["Sr", "2a", 0, 0, 0], ["Pt", "2c", 0, 0, 0.5], ["P", "4i", 0.3707, 0, 0.7092], ["O", "4i", 0.2497, 0, 0.541], ["O", "4i", 0.3039, 0, 0.8933], ["O", "8j", 0.0132, 0.2554, 0.2997]], "relaxed_in": "r²SCAN", "starting_structure": "a calculated one, made by putting other elements into a structure from the Materials Project or the Crystallography Open Database and relaxing it with the learned potential PET-OMat"}, "ground_state": {"method": "r²SCAN", "program": "dft", "energy_above_hull_meV_per_atom": 0, "band_gap_eV": 2.07, "band_gap_with_spin_orbit_eV": 2.14, "magnetic_order": "none"}, "run_times": {"this_property": ["HSE06 single point with band energies, 2 runs (12 atoms): 13 s (30 k-points, bands at 4 k-points) and 16 s (64 k-points, bands at 6 k-points) on 16 vCPUs (AMD EPYC).", "HSE06+SOC single point with band energies (12 atoms, 30 k-points, bands at 4 k-points): 1.7 min on 16 vCPUs (AMD EPYC).", "Together these used 35 vCPU-minutes."]}}